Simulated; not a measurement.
{"formula": "Rb3LiMg2Cl8", "space_group": "P-3m1", "property": "refractive index and optical absorption", "method": {"name": "r²SCAN+rVV10 by independent particles, moved to HSE06's gap, without excitons, local fields, phonons or spin–orbit coupling", "program": "dft", "known_error": "In our tests on 54 crystals with direct gaps over 1.2 eV, it missed the refractive index measured below the gap by 3% on average, while Abbe numbers were about a quarter too high, and absorption near the edge was often only half the measured."}, "notes": ["The onsets rest on HSE06's gap, which is too narrow in such halides, and leave out excitons, which lower a real edge and so take back part of that error. In our tests on five, that gap lay from 1.5 eV under the measured edge of absorption to 0.3 above it.", "The remaining notes are on the crystal's structure and ground state.", "The gap of a halide in r²SCAN+rVV10 is typically 25 to 35% too narrow, by our tests."], "values": {"refractive_index_at_long_wavelengths": 1.6, "electronic_permittivity": 2.55, "refractive_index_at_589_nm": 1.61, "refractive_index_at_589_nm_by_polarisation": {"across c": 1.61, "along c": 1.62}, "birefringence_at_long_wavelengths": 0.016, "birefringence_at_589_nm": 0.016, "abbe_number": 51, "onset_of_direct_absorption_at_1_per_μm_eV": 6.57, "onset_above_band_gap_eV": 0.17, "onset_of_direct_absorption_at_10_per_μm_eV": 7.3, "direct_absorption_at_589_nm_per_μm": 0, "efficiency_of_an_ideal_solar_cell_0.5_μm_thick_by_direct_absorption_percent": 0.0}, "structure": {"cell": {"a": 7.053, "c": 9.092}, "sites": [["Rb", "1a", 0, 0, 0], ["Rb", "2d", "1/3", "2/3", 0.3807], ["Li", "1b", 0, 0, 0.5], ["Mg", "2d", "1/3", "2/3", 0.7901], ["Cl", "2d", "1/3", "2/3", 0.0403], ["Cl", "6i", 0.1619, 0.8381, 0.6779]], "relaxed_in": "r²SCAN+rVV10", "starting_structure": "a calculated one from the Alexandria database"}, "ground_state": {"method": "r²SCAN+rVV10", "program": "dft", "energy_above_hull_meV_per_atom": 60, "magnetic_order": "none"}, "notes_on_the_results": {"notes": ["Every transition is moved up by 0.72 eV, which makes the least direct gap 6.41 eV, as in HSE06. That is also its band gap.", "The transition across r²SCAN+rVV10's least direct gap, at Γ, is forbidden or nearly so: its Kane energy 2|p|²/m is under 0.01 eV. The first transition at that point whose mean Kane energy is 1 eV or more lies 0.14 eV higher.", "Some polarisation reaches 1 per μm at 6.56 eV, and at 7.01 eV all of them do, a spread of 0.45 eV. By axis, it is first reached at 6.56 eV across c and 7.01 eV along c.", "Up to 13 eV, the mean ε₂, smoothed by 0.1 eV, has peaks of 3.6 at 9.0 eV and 4.0 at 10.8 eV."]}, "run_times": {"this_property": ["HSE06 single point with band energies (14 atoms, 18 k-points, bands at 2 k-points): 21 s on 16 vCPUs (Intel Xeon).", "r²SCAN+rVV10 single point with independent-particle optics (14 atoms, 48 k-points, 129 bands, k·p interpolation between the k-points): 73 s on 4 vCPUs (Intel Xeon).", "r²SCAN+rVV10 single point with independent-particle optics (14 atoms, 48 k-points, 1 k-point for the optics, 44 empty bands): 37 s on 4 vCPUs (Intel Xeon).", "Together these used 13 vCPU-minutes."]}}